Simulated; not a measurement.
{"formula": "Sr(N3)2", "space_group": "Fddd", "property": "Seebeck coefficient against doping and temperature", "of": {"carriers": "holes"}, "method": {"name": "Boltzmann equation at a constant relaxation time, on HSE06's bands with spin–orbit coupling, as our own script fitted them to its levels and r²SCAN's", "program": "The DFT code and BoltzTraP2 26.3.1"}, "notes": ["BoltzTraP2 interpolated the bands from 175 k-points that symmetry leaves distinct, and misses further points near the edges by about 1 meV.", "Each mass is that of one parabolic band with as many holes and the same conductivity or Seebeck coefficient.", "The values without an axis are for grains of all orientations side by side.", "While one sign of carrier conducts, the coefficient depends on how the relaxation time changes with energy, and not on its length. The second set of values has scattering in proportion to the density of states, which in doped crystals missed measurements by more, nearly always falling short, and sometimes had the wrong sign.", "Doping only moves the Fermi level in the static crystal's bands, which is crude at 10²¹ per cm³. Phonon drag and polarons are left out, and whether the crystal can be so doped or so heated isn't calculated.", "The remaining notes are on the crystal's structure and ground state.", "r²SCAN makes azides too stable beside N₂. So an azide can seem stable though the real one would release energy by giving off N₂.", "The gap in r²SCAN is typically 20 to 30% too narrow, by our tests."], "caution": "Some of these results are doubtful; see the notes after them.", "structure": {"origin_choice": 2, "cell": {"a": 6.108, "b": 11.575, "c": 11.811}, "sites": [["Sr", "8a", 0.125, 0.125, 0.125], ["N", "16g", 0.125, 0.125, 0.5002], ["N", "32h", 0.0201, 0.3089, 0.9985]], "relaxed_in": "r²SCAN", "starting_structure": "a measured one from the Crystallography Open Database"}, "values": {"net_doping_per_cm3": [1e+18, 1e+19, 1e+20, 1e+21], "seebeck_coefficient_microvolt_per_K": {"300 K": [781, 583, 384, 185], "600 K": [836, 638, 439, 241], "900 K": [872, 674, 476, 278]}, "seebeck_coefficient_with_scattering_by_density_of_states_microvolt_per_K": {"300 K": [783, 584, 387, 194], "600 K": [838, 640, 441, 243], "900 K": [867, 669, 471, 272]}, "seebeck_coefficient_by_axis_microvolt_per_K": {"a": {"300 K": [782, 584, 386, 187], "600 K": [842, 644, 446, 248], "900 K": [887, 688, 490, 293]}, "b": {"300 K": [779, 580, 382, 183], "600 K": [831, 633, 434, 236], "900 K": [862, 663, 465, 266]}, "c": {"300 K": [793, 595, 396, 197], "600 K": [849, 651, 452, 254], "900 K": [893, 694, 496, 299]}}, "conductivity_over_relaxation_time_1e18_per_ohm_m_s": {"300 K": [0.0056, 0.056, 0.56, 5.3], "600 K": [0.0045, 0.045, 0.44, 4.3], "900 K": [0.0039, 0.039, 0.39, 3.8]}, "conductivity_over_relaxation_time_by_axis_1e18_per_ohm_m_s": {"a": {"300 K": [0.005, 0.05, 0.5, 4.7], "600 K": [0.0041, 0.041, 0.41, 3.9], "900 K": [0.0037, 0.037, 0.37, 3.7]}, "b": {"300 K": [0.011, 0.11, 1.1, 10], "600 K": [0.0083, 0.083, 0.83, 7.9], "900 K": [0.007, 0.07, 0.7, 6.8]}, "c": {"300 K": [0.0012, 0.012, 0.12, 1.1], "600 K": [0.001, 0.01, 0.1, 0.99], "900 K": [0.00096, 0.0096, 0.096, 0.95]}}, "fermi_level_below_the_valence_band_top_eV": {"300 K": [-0.19, -0.13, -0.07, 0.0], "600 K": [-0.41, -0.3, -0.18, -0.05], "900 K": [-0.65, -0.48, -0.3, -0.11]}, "conductivity_mass_in_electron_masses": {"300 K": [5.0, 5.0, 5.0, 5.4], "600 K": [6.3, 6.3, 6.3, 6.6], "900 K": [7.2, 7.2, 7.2, 7.4]}, "seebeck_mass_in_electron_masses": {"300 K": [9.3, 9.3, 9.2, 8.4], "600 K": [7.1, 7.1, 7.1, 6.8], "900 K": [6.3, 6.3, 6.2, 6.1]}, "highest_power_factor_over_relaxation_time_1e10_W_per_m_K2_s": {"300 K": 18, "600 K": 25, "900 K": 29}, "doping_at_that_power_factor_per_cm3": {"300 K": 1e+21, "600 K": 1e+21, "900 K": 1e+21}, "seebeck_coefficient_at_that_power_factor_microvolt_per_K": {"300 K": 185, "600 K": 241, "900 K": 278}, "gap_of_these_bands_eV": 4.96}, "ground_state": {"method": "r²SCAN", "program": "dft", "energy_above_hull_meV_per_atom": 60, "magnetic_order": "none"}, "notes_on_the_results": {"notes": ["The holes are so heavy that they may hop rather than move in bands, which the calculation assumes.", "The bands are r²SCAN's, corrected by a fit to HSE06's own levels at 44 k-points. Near the edges the fit misses a point that is left out of it by about 2 meV, on average.", "The bands have a gap of 4.96 eV, against a gap of 4.12 eV in r²SCAN with spin–orbit coupling.", "Within 0.3 eV of their top, the valence bands have maxima at the zone-boundary point k = (0.5, 0.5, 0.5) (2 valleys), at the zone-boundary point k = (0, 0, 1) (one valley, 0.09 eV lower) and at a point near k = (0, 0, 0.42) (2 valleys, 0.15 eV lower). Here k is in the reciprocal axes of the conventional cell. Valleys with a barrier of under 15 meV between them count as one.", "The highest power factor is sought among the dopings of 10¹⁷ to 10²¹ per cm³ that give the coefficient the carriers' own sign, and leave the Fermi level within 0.5 eV of the gap. At 300, 600 and 900 K it is still rising at one of those limits."], "on_the_method": {"known_error": "In our only tests with gaps over 1 eV in r²SCAN, on three oxides and TiCoSb, whose gaps reach 2.2 eV, it fell short of all 14 measured coefficients, typically by a third."}}, "run_times": {"this_property": ["r²SCAN+SOC single point with band energies, 5 runs (14 atoms, 45 k-points): from 5 s (bands at 5 k-points) to 26 s (bands at 158 k-points) on 16 vCPUs (AMD EPYC), summing to 60 s.", "Gaussian-process model of a hybrid's correction to the bands, 3 runs: 2 s each on 4 vCPUs (Intel Xeon), summing to 6 s.", "HSE06+SOC single point with band energies, 2 runs (14 atoms, 3×3×3 k-mesh, light settings): 77 s (bands at 20 k-points) and 94 s (bands at 16 k-points) on 16 vCPUs (AMD EPYC).", "BoltzTraP2, band interpolation and Boltzmann transport (14 atoms, 12 bands, 175 irreducible k-points): 6 s on 4 vCPUs (Intel Xeon).", "BoltzTraP2, band interpolation and search for valleys (14 atoms, 12 bands, 175 irreducible k-points): 3 s on 4 vCPUs (Intel Xeon).", "Together these used 63 vCPU-minutes."]}}